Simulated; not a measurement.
{"series": "On fluorinated α-Al₂O₃(0001), with 15.3 F per nm², one Al atom takes one hfac after another", "what_changes": "their number", "about": "These values are gathered from the members' own records, and the series may have further members that aren't given here. A pair of members is compared in the methods that have both. The methods disagree on it if two put it in opposite orders, each by more than any stated margin, and it's otherwise too close to tell if one is within that margin. Signs are counted likewise. A percentage is null where the mean size is within the margin. Agreement between methods doesn't show that they're right.", "quantities": [{"quantity": "the energy to take up the last ligand from its acid, in eV", "methods_and_checks": ["A model of a step in thermal atomic layer etching. Materials and reagents are varied systematically, so this pair needn't be a known or workable etch. Each value is the energy of its equation's right side less the left, so a large positive one is a very unfavourable step. What isn't in square brackets is a gas. Each gas is the one written molecule, though some would condense or form dimers, as those of Al and Ga do strongly. Plane-wave PAW DFT, with no zero-point terms. Learned potentials proposed the structures, r²SCAN+rVV10 converged them, and any other method is a single point on those. RPBE has no dispersion term, so can put a state that dispersion binds, as it does a large adsorbed molecule, far too high. This sort missed our check against the temperatures at which chlorosilanes and TiCl₄ begin to etch fluoride powders, which tests only an order. Over 17 cases, the energy of an atom's whole removal from one flat face in r²SCAN+rVV10 put 28 of 38 like pairs (74%) in the measured order, where the mark was 75% and chance gives 50%. Those cases rest on seven slabs, and no other ligand or sort of surface was tested. With two or more ligands on the atom, one search alone can miss a far lower form. "], "members": [{"member": "1", "note": "[surface] + Hhfac → [Al with 1 hfac] + HF. hfac is hexafluoroacetylacetonate. Its own record lists a doubt.", "r²SCAN+rVV10": 1.45, "HSE06-D3(BJ)": 1.32, "rev-vdW-DF2": 1.5, "RPBE": 2.27, "ωB97M-V": 1.18}, {"member": "2", "note": "[Al with 1 hfac] + Hhfac → [Al with 2 hfac] + HF. With 2 hfac, the Al atom has moved 3.1 Å from its site, and is already partly removed. hfac is hexafluoroacetylacetonate. Its own record lists a doubt.", "r²SCAN+rVV10": 0.46, "HSE06-D3(BJ)": 0.52, "rev-vdW-DF2": 0.21, "RPBE": 0.15, "ωB97M-V": 0.49}, {"member": "3", "note": "[Al with 2 hfac] + Hhfac → [Al with 3 hfac] + HF. With 2 hfac, the Al atom has moved 3.1 Å from its site, and is already partly removed. With 3 hfac, the Al atom has moved 5.8 Å from its site, and is already partly removed. hfac is hexafluoroacetylacetonate. Its own record lists a doubt.", "r²SCAN+rVV10": 0.17, "HSE06-D3(BJ)": 0.32, "rev-vdW-DF2": 0.25, "RPBE": 0.37, "ωB97M-V": 0.16}], "agreement": {"margin": 0.03, "all methods but RPBE": {"on_each_member's_sign": {"agree": 3, "disagree": 0}, "on_each_pair's_order": {"agree": 2, "disagree": 1}}, "all methods": {"on_each_member's_sign": {"agree": 3, "disagree": 0}, "on_each_pair's_order": {"agree": 2, "disagree": 1}}, "HSE06-D3(BJ) against r²SCAN+rVV10": {"on_each_member's_sign": {"agree": 3, "disagree": 0}, "on_each_pair's_order": {"agree": 3, "disagree": 0}, "mean_difference": 0.0267, "mean_absolute_difference_as_percent_of_the_mean_size": 16.3, "mean_absolute_difference_in_changes_between_members_as_percent_of_their_mean_size": 21.9}, "rev-vdW-DF2 against r²SCAN+rVV10": {"on_each_member's_sign": {"agree": 3, "disagree": 0}, "on_each_pair's_order": {"agree": 2, "disagree": 1}, "mean_difference": -0.04, "mean_absolute_difference_as_percent_of_the_mean_size": 18.3, "mean_absolute_difference_in_changes_between_members_as_percent_of_their_mean_size": 25.8}, "ωB97M-V against r²SCAN+rVV10": {"on_each_member's_sign": {"agree": 3, "disagree": 0}, "on_each_pair's_order": {"agree": 3, "disagree": 0}, "mean_difference": -0.0833, "mean_absolute_difference_as_percent_of_the_mean_size": 14.9, "mean_absolute_difference_in_changes_between_members_as_percent_of_their_mean_size": 23.4}, "RPBE against r²SCAN+rVV10": {"on_each_member's_sign": {"agree": 3, "disagree": 0}, "on_each_pair's_order": {"agree": 2, "disagree": 1}, "mean_difference": 0.237, "mean_absolute_difference_as_percent_of_the_mean_size": 63.9, "mean_absolute_difference_in_changes_between_members_as_percent_of_their_mean_size": 88.3}}}, {"quantity": "the energy for the atom to leave with its ligands, in eV", "methods_and_checks": ["A model of a step in thermal atomic layer etching. Materials and reagents are varied systematically, so this pair needn't be a known or workable etch. Each value is the energy of its equation's right side less the left, so a large positive one is a very unfavourable step. What isn't in square brackets is a gas. Each gas is the one written molecule, though some would condense or form dimers, as those of Al and Ga do strongly. Plane-wave PAW DFT, with no zero-point terms. Learned potentials proposed the structures, r²SCAN+rVV10 converged them, and any other method is a single point on those. RPBE has no dispersion term, so can put a state that dispersion binds, as it does a large adsorbed molecule, far too high. This sort missed our check against the temperatures at which chlorosilanes and TiCl₄ begin to etch fluoride powders, which tests only an order. Over 17 cases, the energy of an atom's whole removal from one flat face in r²SCAN+rVV10 put 28 of 38 like pairs (74%) in the measured order, where the mark was 75% and chance gives 50%. Those cases rest on seven slabs, and no other ligand or sort of surface was tested. With two or more ligands on the atom, one search alone can miss a far lower form. "], "members": [{"member": "1", "note": "[Al with 1 hfac] → [vacancy] + AlF₂(hfac). Its own record lists a doubt.", "r²SCAN+rVV10": 2.46, "HSE06-D3(BJ)": 2.35, "rev-vdW-DF2": 1.7, "RPBE": -0.48, "ωB97M-V": 2.55}, {"member": "2", "note": "[Al with 2 hfac] → [vacancy] + AlF(hfac)₂. With 2 hfac, the Al atom has moved 3.1 Å from its site, and is already partly removed. Its own record lists a doubt.", "r²SCAN+rVV10": 1.88, "HSE06-D3(BJ)": 1.72, "rev-vdW-DF2": 1.46, "RPBE": -0.44, "ωB97M-V": 1.91}, {"member": "3", "note": "[Al with 3 hfac] → [vacancy] + Al(hfac)₃. With 3 hfac, the Al atom has moved 5.8 Å from its site, and is already partly removed. Its own record lists a doubt.", "r²SCAN+rVV10": 1.23, "HSE06-D3(BJ)": 0.98, "rev-vdW-DF2": 0.82, "RPBE": -0.81, "ωB97M-V": 1.25}], "agreement": {"margin": 0.03, "all methods but RPBE": {"on_each_member's_sign": {"agree": 3, "disagree": 0}, "on_each_pair's_order": {"agree": 3, "disagree": 0}}, "all methods": {"on_each_member's_sign": {"agree": 0, "disagree": 3}, "on_each_pair's_order": {"agree": 2, "disagree": 1}}, "HSE06-D3(BJ) against r²SCAN+rVV10": {"on_each_member's_sign": {"agree": 3, "disagree": 0}, "on_each_pair's_order": {"agree": 3, "disagree": 0}, "mean_difference": -0.173, "mean_absolute_difference_as_percent_of_the_mean_size": 9.3, "mean_absolute_difference_in_changes_between_members_as_percent_of_their_mean_size": 11.4}, "rev-vdW-DF2 against r²SCAN+rVV10": {"on_each_member's_sign": {"agree": 3, "disagree": 0}, "on_each_pair's_order": {"agree": 3, "disagree": 0}, "mean_difference": -0.53, "mean_absolute_difference_as_percent_of_the_mean_size": 28.5, "mean_absolute_difference_in_changes_between_members_as_percent_of_their_mean_size": 28.5}, "ωB97M-V against r²SCAN+rVV10": {"on_each_member's_sign": {"agree": 3, "disagree": 0}, "on_each_pair's_order": {"agree": 3, "disagree": 0}, "mean_difference": 0.0467, "mean_absolute_difference_as_percent_of_the_mean_size": 2.5, "mean_absolute_difference_in_changes_between_members_as_percent_of_their_mean_size": 5.7}, "RPBE against r²SCAN+rVV10": {"on_each_member's_sign": {"agree": 0, "disagree": 3}, "on_each_pair's_order": {"agree": 2, "disagree": 1}, "mean_difference": -2.43, "mean_absolute_difference_as_percent_of_the_mean_size": 131.1, "mean_absolute_difference_in_changes_between_members_as_percent_of_their_mean_size": 73.2}}}, {"quantity": "the energy of the whole removal from this site, in eV", "methods_and_checks": ["A model of a step in thermal atomic layer etching. Materials and reagents are varied systematically, so this pair needn't be a known or workable etch. Each value is the energy of its equation's right side less the left, so a large positive one is a very unfavourable step. What isn't in square brackets is a gas. Each gas is the one written molecule, though some would condense or form dimers, as those of Al and Ga do strongly. Plane-wave PAW DFT, with no zero-point terms. Learned potentials proposed the structures, r²SCAN+rVV10 converged them, and any other method is a single point on those. RPBE has no dispersion term, so can put a state that dispersion binds, as it does a large adsorbed molecule, far too high. This sort missed our check against the temperatures at which chlorosilanes and TiCl₄ begin to etch fluoride powders, which tests only an order. Over 17 cases, the energy of an atom's whole removal from one flat face in r²SCAN+rVV10 put 28 of 38 like pairs (74%) in the measured order, where the mark was 75% and chance gives 50%. Those cases rest on seven slabs, and no other ligand or sort of surface was tested. With two or more ligands on the atom, one search alone can miss a far lower form. "], "members": [{"member": "1", "note": "[surface] + Hhfac → [vacancy] + AlF₂(hfac) + HF. Its own record lists a doubt.", "r²SCAN+rVV10": 3.91, "HSE06-D3(BJ)": 3.67, "rev-vdW-DF2": 3.2, "RPBE": 1.8, "ωB97M-V": 3.74}, {"member": "2", "note": "[surface] + 2 Hhfac → [vacancy] + AlF(hfac)₂ + 2 HF. Its own record lists a doubt.", "r²SCAN+rVV10": 3.79, "HSE06-D3(BJ)": 3.57, "rev-vdW-DF2": 3.18, "RPBE": 1.99, "ωB97M-V": 3.59}, {"member": "3", "note": "[surface] + 3 Hhfac → [vacancy] + Al(hfac)₃ + 3 HF. Its own record lists a doubt.", "r²SCAN+rVV10": 3.31, "HSE06-D3(BJ)": 3.14, "rev-vdW-DF2": 2.79, "RPBE": 1.99, "ωB97M-V": 3.08}], "agreement": {"margin": 0.03, "all methods but RPBE": {"on_each_member's_sign": {"agree": 3, "disagree": 0}, "on_each_pair's_order": {"agree": 2, "disagree": 0, "too_close_to_tell": 1}}, "all methods": {"on_each_member's_sign": {"agree": 3, "disagree": 0}, "on_each_pair's_order": {"agree": 0, "disagree": 2, "too_close_to_tell": 1}}, "HSE06-D3(BJ) against r²SCAN+rVV10": {"on_each_member's_sign": {"agree": 3, "disagree": 0}, "on_each_pair's_order": {"agree": 3, "disagree": 0}, "mean_difference": -0.21, "mean_absolute_difference_as_percent_of_the_mean_size": 5.7, "mean_absolute_difference_in_changes_between_members_as_percent_of_their_mean_size": 11.7}, "rev-vdW-DF2 against r²SCAN+rVV10": {"on_each_member's_sign": {"agree": 3, "disagree": 0}, "on_each_pair's_order": {"agree": 2, "disagree": 0, "too_close_to_tell": 1}, "mean_difference": -0.613, "mean_absolute_difference_as_percent_of_the_mean_size": 16.7, "mean_absolute_difference_in_changes_between_members_as_percent_of_their_mean_size": 31.7}, "ωB97M-V against r²SCAN+rVV10": {"on_each_member's_sign": {"agree": 3, "disagree": 0}, "on_each_pair's_order": {"agree": 3, "disagree": 0}, "mean_difference": -0.2, "mean_absolute_difference_as_percent_of_the_mean_size": 5.4, "mean_absolute_difference_in_changes_between_members_as_percent_of_their_mean_size": 10.0}, "RPBE against r²SCAN+rVV10": {"on_each_member's_sign": {"agree": 3, "disagree": 0}, "on_each_pair's_order": {"agree": 0, "disagree": 2, "too_close_to_tell": 1}, "mean_difference": -1.74, "mean_absolute_difference_as_percent_of_the_mean_size": 47.5, "mean_absolute_difference_in_changes_between_members_as_percent_of_their_mean_size": 131.7}}}]}